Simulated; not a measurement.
{"formula": "MnPtSn", "space_group": "F-43m", "property": "relaxed structure and ground state", "method": {"name": "PBE+D3", "program": "dft", "in_general": "The crystal is relaxed with density functional theory in a plane-wave PAW code, using PBE+D3, with spin. That is PBE, a GGA functional, with the D3(BJ) correction for dispersion forces. DFT starts from a learned potential's guess (PET-MAD or PET-OMat) where that lies near the starting structure, and from the starting structure too where the guess goes far. A few collinear magnetic orders are tried wherever a moment survives, and the relaxation keeps the starting symmetry unless such an order lowers it. All this is at 0 K, for perfectly ordered crystals, without zero-point energy, spin–orbit coupling or a Hubbard U."}, "structure": {"cell": {"a": 6.148}, "sites": [["Mn", "4a", 0, 0, 0], ["Pt", "4c", 0.25, 0.25, 0.25], ["Sn", "4b", 0.5, 0.5, 0.5]], "relaxed_in": "PBE+D3", "starting_structure": "a measured one from the Crystallography Open Database", "before_relaxation": {"space_group": "F-43m", "cell": {"a": 6.263}, "sites": [["Mn", "4a", 0, 0, 0], ["Pt", "4c", 0.25, 0.25, 0.25], ["Sn", "4b", 0.5, 0.5, 0.5]]}}, "values": {"volume_Å3_per_atom": 19.37, "density_g_per_cm3": 10.54, "formation_energy_eV_per_atom": -0.26, "band_gap_eV": 0.0, "magnetic_order": "ferromagnetic", "net_spin_moment_μB_per_formula_unit": 3.59, "largest_atomic_spin_moment_μB": 3.66}, "measured": ["Measured at an unlisted temperature: a = 6.263 Å (Masumoto and Watanabe, Transactions of the Japan Institute of Metals, 1973; COD 1522488). The relaxed volume is 5.4% smaller."], "notes_on_the_results": {"notes": ["Relaxed MnPtSn: space group F-43m, 3 atoms in the primitive cell, 19.37 Å³ per atom, 10.54 g/cm³", "Neighbours: Mn has 4 Pt at 2.66 Å and 6 Sn at 3.07 Å. Pt has 4 Sn at 2.66 Å and 4 Mn at 2.66 Å. Sn has 4 Pt at 2.66 Å and 6 Mn at 3.07 Å.", "Formation energy: −0.260 eV per atom, from antiferromagnetic γ-Mn (space group I4/mmm, not its usual form), fcc Pt (space group Fm-3m) and white Sn (space group I4_1/amd; PBE+D3 puts this form 49 meV per atom lower than grey Sn).", "Magnetism: ferromagnetic, with a net moment of 3.59 μB per formula unit (μ₀M = 0.720 T). The moments within atomic spheres, whose radii are about 0.4 of each atom's shortest bond and so grow with it, are Mn 3.66, Pt 0.05, Sn −0.08 μB.", "This is the lowest state found from five collinear starts. On the structure relaxed from parallel spins, rougher runs with fewer k-points give the states these energies in meV per Mn, by the share of Mn–Mn pairs that are opposed: parallel, 0; 1/4 at 4.35 Å and half at 6.15 Å, +30; half at 4.35 Å and all at 6.15 Å, +73; 2/3 at 4.35 Å and none at 6.15 Å, +92. With each relaxed and with the full k-points, the best other state of short period lies 62 meV per Mn higher. An order that turns over less often, as with two layers up and two down, or unevenly, as with one spin in four, lies closer to parallel spins, at +31 meV per Mn with the full k-points, but isn't counted as the best other state. The list leaves out further states, from +95 up.", "Band gap (PBE+D3): none, so it is a metal. The density of states at the Fermi level, averaged over about 0.1 eV, is 0.64 per eV per atom. Its spin polarisation is 24%, in favour of the minority spin."]}, "run_times": {"this_calculation": ["PBE+D3 single point, 8 runs (spin-polarised): from 5 s (3 atoms, 6×6×6 k-mesh) to 57 s (12 atoms, 432 k-points) on 4 vCPUs (Intel Xeon), summing to 2.4 min.", "PBE+D3 relaxation, 3 runs (spin-polarised): from 10 s (3 atoms, 9×9×9 k-mesh, 5 steps) to 20 s (6 atoms, 392 k-points, 5 steps) on 4 vCPUs (Intel Xeon), summing to 48 s.", "PBE+D3 relaxation (12 atoms, 196 k-points, spin-polarised, 4 steps): 8 s on 16 vCPUs (AMD EPYC).", "PBE+D3 single point with band energies (3 atoms, 15×15×15 k-mesh, bands at 132 k-points, spin-polarised): 18 s on 4 vCPUs (Intel Xeon).", "s-dftd3, D3 dispersion energies at several volumes (3 atoms): 2 s on 4 vCPUs (AMD EPYC).", "Together these used 16 vCPU-minutes."]}}